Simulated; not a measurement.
{"formula": "Cu2NiSn", "space_group": "Fm-3m", "property": "relaxed structure and ground state", "method": {"name": "r²SCAN", "program": "VASP 6.6.1", "in_general": "The crystal is relaxed with density functional theory in VASP, a plane-wave PAW code, using r²SCAN, a meta-GGA functional, with spin. DFT starts from a learned potential's guess (PET-MAD or PET-OMat) where that lies near the starting structure, and from the starting structure too where the guess goes far. A few collinear magnetic orders are tried wherever a moment survives, and the relaxation keeps the starting symmetry unless such an order lowers it. All this is at 0 K, for perfectly ordered crystals, without zero-point energy, spin–orbit coupling, a Hubbard U or long-range dispersion forces. VASP gives the energies, forces and stresses, and our own optimiser moves the atoms and the cell, with the stress corrected for the finite cutoff.", "caveats": ["Grey tin, the reference for Sn, really lies about 0.02 eV per atom below white tin, the metal (Mehl et al., arXiv:2010.07168), and r²SCAN makes that 0.13. So a metal's formation energy can be about 0.1 eV too high for each Sn atom, as our fit to measured intermetallics also finds, with a wide scatter. That changes its energy above competing phases only as far as elemental Sn is one of those competing phases."]}, "notes": ["Grey tin, the reference for Sn, really lies about 0.02 eV per atom below white tin, the metal (Mehl et al., arXiv:2010.07168), and r²SCAN makes that 0.13. So a metal's formation energy can be about 0.1 eV too high for each Sn atom, as our fit to measured intermetallics also finds, with a wide scatter. That changes its energy above competing phases only as far as elemental Sn is one of those competing phases."], "values": {"volume_Å3_per_atom": 13.47, "density_g_per_cm3": 9.38, "formation_energy_eV_per_atom": 0.078, "cohesive_energy_eV_per_atom": 3.83, "band_gap_eV": 0.0, "magnetic_order": "none"}, "structure": {"cell": {"a": 5.996}, "sites": [["Cu", "8c", 0.25, 0.25, 0.25], ["Ni", "4a", 0, 0, 0], ["Sn", "4b", 0.5, 0.5, 0.5]], "relaxed_in": "r²SCAN", "starting_structure": "a calculated one from the Materials Project", "before_relaxation": {"space_group": "Fm-3m", "cell": {"a": 6.051}, "sites": [["Cu", "8c", 0.25, 0.25, 0.25], ["Ni", "4a", 0, 0, 0], ["Sn", "4b", 0.5, 0.5, 0.5]]}}, "notes_on_the_results": {"notes": ["Relaxed Cu₂NiSn: space group Fm-3m, 4 atoms in the primitive cell, 13.47 Å³ per atom, 9.38 g/cm³", "Neighbours: Cu has 4 Ni at 2.60 Å, 4 Sn at 2.60 Å and 6 Cu at 3.00 Å. Ni has 8 Cu at 2.60 Å and 6 Sn at 3.00 Å. Sn has 8 Cu at 2.60 Å and 6 Ni at 3.00 Å.", "Formation energy: 0.078 eV per atom, from fcc Cu (space group Fm-3m), ferromagnetic fcc Ni (space group Fm-3m) and grey Sn (space group Fd-3m).", "Cohesive energy: 3.83 eV per atom, from free atoms. The elements' own are Cu 3.89, Ni 4.63, Sn 3.22. These all leave out spin–orbit coupling, which usually lowers a free atom's energy more than a bound one's, and so would probably lower the crystal's cohesive energy by up to about 0.10 eV per atom.", "Magnetism: no moments. No lower state came from starting with parallel or opposed spins.", "Band gap (r²SCAN): none, so it is a metal. The density of states at the Fermi level, averaged over about 0.1 eV, is 0.40 per eV per atom."]}, "run_times": {"this_calculation": ["The learned potential PET-OMat, first guess at the structure, which DFT may not use (4 atoms): 7 s on 4 vCPUs (Intel Xeon).", "VASP, r²SCAN single point, 8 runs (light settings): from 25 s (4 atoms, 432 k-points) to 3.6 min (8 atoms, 256 k-points, spin-polarised) on 4 vCPUs (AMD EPYC), summing to 11 min.", "The learned potential PET-OMat, finite-difference Hessian to precondition DFT's relaxation, 2 runs (4 atoms): 7 to 9 s each on 4 vCPUs (Intel Xeon).", "VASP, r²SCAN relaxation (4 atoms, 7×7×7 k-mesh, 2 steps): 63 s on 4 vCPUs (AMD EPYC).", "VASP, r²SCAN relaxation (4 atoms, 2,000 k-points, 2 steps): 94 s on 16 vCPUs (Intel Xeon).", "VASP, r²SCAN single point with band energies (4 atoms, 9×9×9 k-mesh, bands at 83 k-points): 82 s on 4 vCPUs (AMD EPYC).", "Together these used 78 vCPU-minutes."]}}